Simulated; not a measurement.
{"formula": "YbC2", "space_group": "I4/mmm", "property": "orbital make-up of the electronic states", "method": {"name": "r²SCAN, with Löwdin's projections of the states", "program": "our DFT code", "known_error": "In our tests on 61 crystals, our DFT code and VASP agreed within 0.05 eV on a centre and 1 point on a share nine times in ten, but another choice of orbitals often changes a share by 10 to 60% of itself, and typically moves a centre by 0.1 eV, or by 0.3 for an early metal's d and 0.7 for a metal's p."}, "notes": ["Our DFT code projects the states on free atoms' orbitals, made orthogonal by Löwdin's method, and our own script averages over energy, so counts and shares are approximate.", "A shell's centre is the mean energy of the middle 80% of its filled states, over all its element's atoms, and its marks are the means around their 10% and 90% points. Its count includes its share of the bonds, so a formally empty shell has one too.", "Energies are from the Fermi level, and states are counted down to −12 eV, or −17 for Yb 5d and C 2p. A shell may have gaps between its marks, so its centre is a mean and needn't be a level. Weight in a distant band can pull a mark far out, and the centre too.", "Densities of states are of both spins, and are converged to about 5%, except beside narrow peaks and in dips. Those at the Fermi level are averaged over about 0.1 eV, so beside a steep edge they take in its tail.", "The rest of the states lies in shells that aren't named, such as most elements' outer s, or in no orbital, as between the atoms. Most metals' empty p shells aren't projected on, so their neighbours' counts and shares take in part of that weight.", "The d shell of Yb is wide enough to take in part of the neighbours' states, so its weight in the filled states and at the Fermi level can be too high.", "These states are calculated without spin–orbit coupling, which would split Yb 4f.", "The remaining notes are on the crystal's structure and ground state.", "r²SCAN binds trivalent Yb too weakly, by about 0.6 eV for each Yb atom beyond its usual error, and divalent YbCl₂ by 0.4, in our tests against measurement. It also puts Yb's filled 4f levels too high, which narrows the gap of a compound of divalent Yb or closes it."], "caution": "The crystal's structure or ground state is in some doubt; see the notes after the results.", "structure": {"cell": {"a": 3.682, "c": 6.177}, "sites": [["Yb", "2a", 0, 0, 0], ["C", "4e", 0, 0, 0.397]], "relaxed_in": "r²SCAN", "starting_structure": "a calculated one from the Materials Project"}, "values": {"filled_shells": {"Yb 5d": {"electrons_per_atom": 1.6, "centre_eV": null, "lower_mark_eV": null, "upper_mark_eV": -1.2}, "Yb 4f": {"electrons_per_atom": 13.6, "centre_eV": -0.55, "lower_mark_eV": -0.9, "upper_mark_eV": -0.2}, "C 2p": {"electrons_per_atom": 3.0, "centre_eV": -4.54, "lower_mark_eV": -9.9, "upper_mark_eV": -2.6}}, "states_at_the_fermi_level_per_eV_per_atom": null, "mean_states_per_eV_per_atom_in_ranges_from_the_fermi_level": {"−1.5 to 0 eV": 3.11, "−0.3 to 0 eV": 3.46, "0 to 0.3 eV": 0.35, "0 to 1.5 eV": 0.23}, "shares_at_the_fermi_level_percent": {"Yb 4f": 90, "C 2p": 5, "Yb 5d": 4, "the rest": 1}, "states_at_the_fermi_level_per_eV_per_atom_of_its_element": null}, "ground_state": {"method": "r²SCAN", "program": "our DFT code", "energy_above_hull_meV_per_atom": 3, "magnetic_order": "ferromagnetic", "kind_of_order_is_decided_in_this_method": false}, "notes_on_the_results": {"notes": ["Part of Yb 5d lies far down, among the s bands, which pull its lower mark down to −13.6 eV, and can pull its centre too, which comes out at −5.17 eV, so neither is given as a value.", "No value is given for the states at the Fermi level, since the states vary too steeply with energy there for an average to describe them.", "Within 1.5 eV of the Fermi level the density of states, per eV and atom and averaged over about 0.1 eV, is highest (7.69) at −0.75 eV. It stays above half of that from −0.88 to −0.58 eV. Within 1.5 eV of the Fermi level it is lowest (0.043) at the lower end of that range.", "The remaining notes are on the crystal's structure and ground state.", "The magnetic order is undecided, since the lowest states are too close to rank with confidence. DFT often gives a metal weak moments that the real one lacks, so this one's may not be real.", "Spin–orbit coupling takes the ground state's largest spin moment from 0.28 to 0.17 μB."]}, "run_times": {"this_property": ["Our DFT code, r²SCAN single point with density of states (3 atoms, 12×12×12 k-mesh, 21×21×21 k-mesh for the density of states, spin-polarised): 35 s on 4 vCPUs (AMD EPYC)."]}}